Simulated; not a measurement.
{"formula": "BaMg2AuIn", "space_group": "I4mm", "property": "Mössbauer parameters", "of": {"nucleus": "197Au"}, "method": {"name": "r²SCAN", "program": "dft", "known_error": "Those of linear gold(I) were 11 to 38% too small, and those of square-planar gold(III) up to 1.9 mm/s off, most of all where the measured one is near zero."}, "notes": ["Spin–orbit coupling is left out, which can move the gradients at and beside Au and In. In our tests it moved some heavy elements' by next to nothing, and Bi's in Bi₂Se₃ by over half.", "The line was fitted to shifts from −1.47 to +2.45 mm/s, so one outside that range may be further off."], "values": {"sites": {"Au": {"isomer_shift_mm_per_s": null, "quadrupole_splitting_mm_per_s": -1.08, "Vzz_1e21_V_per_m2": -10.2, "asymmetry": 0, "Vzz_axis": "along c (towards a neighbouring In)"}}}, "structure": {"cell": {"a": 4.7, "c": 12.497}, "sites": [["Ba", "2a", 0, 0, 0], ["Mg", "4b", 0, 0.5, 0.2393], ["Au", "2a", 0, 0, 0.6173], ["In", "2a", 0, 0, 0.3872]], "relaxed_in": "r²SCAN", "starting_structure": "a calculated one from the Open Quantum Materials Database"}, "ground_state": {"method": "r²SCAN", "program": "dft", "energy_above_hull_meV_per_atom": 65, "magnetic_order": "none"}, "notes_on_the_results": {"notes": ["The parameters are for atoms at rest. Velocities are for the γ ray of 77.3 keV. The splitting has the sign of eQVzz, for the ground level's tabulated quadrupole moment Q of +547 mb (Stone, IAEA, INDC(NDS)-0833, 2021).", "At Au the isomer shift comes out as +5.39 mm/s.", "By Löwdin's projections in the DFT code, Au's d orbitals hold 9.77 electrons, and dxy + dx²−y² − (dxz + dyz)/2 − dz² is +0.01, with z along the axis of Vzz. These counts move charge from anions to cations, so they compare only between sites with like neighbours, and to about 0.03 electron. A positive imbalance makes Vzz more positive, but uneven p orbitals, which aren't counted, often outweigh it.", "The isomer shift is against a source in Pt, from the density at the nucleus by a straight line that is fitted to the measured shifts of 12 sites. It misses those by nearly a fifth of their range, so the shift isn't given as a value."]}, "run_times": {"this_property": ["r²SCAN single point with electric field gradients (5 atoms, 3,087 k-points): 52 s on 4 vCPUs (Intel Xeon).", "r²SCAN single point with electric field gradients on a coarser k-mesh as a check (5 atoms, 1,600 k-points): 45 s on 4 vCPUs (Intel Xeon).", "r²SCAN single point (5 atoms, 800 k-points): 18 s on 4 vCPUs (AMD EPYC).", "Together these used 7.7 vCPU-minutes."]}}